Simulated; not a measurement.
{"formula": "Sc4BiAsTe2", "space_group": "P2/m", "property": "relaxed structure and formation energy", "method": {"name": "r²SCAN", "program": "our DFT code", "known_error": "On compounds other than oxides and halides in our tests, it missed measured formation enthalpies by 0.06 eV per atom and volumes by 1.6% on average. Its competing phases and elements may have used any of our builds. Put on one zero, their energies agreed within 0.13 meV per atom in nine of ten, but about one magnetic run in fifty ended in another state."}, "notes": ["A learned potential took the relaxation's first steps, and DFT finished it. No distortion of lower symmetry was looked for, except any that an order of spins or orbitals brings, so the crystal may be unstable against one.", "The values with spin–orbit coupling rest on a further run, with no atom moved. All the others leave it out. In our tests on six compounds, our DFT code and VASP differed by 0.01 eV per atom on average in the coupling's effect on the formation energy.", "The hull is built from a list of measured and predicted phases of these elements, in the same method. Most of those were relaxed by a learned potential and then loosely by DFT, which in a few left the potential's cell as it was.", "In our tests the cohesive energies of 22 transition metals missed by 0.4 eV per atom on average, and a compound carries its elements' errors in proportion.", "Without spin–orbit coupling, which lowers free atoms of Tl, Pb, Bi and Po, the cohesive energy is too high.", "The states at the Fermi level are averaged over about 0.1 eV.", "A label such as Sc1 counts that element's sites, in the structure's order.", "Our list of phases has no other structure of this formula, so none was compared."], "values": {"formation_energy_eV_per_atom": -1.269, "energy_above_hull_meV_per_atom": 61, "cohesive_energy_eV_per_atom": 4.49, "band_gap_eV": 0.0, "states_at_fermi_level_per_eV_per_atom": 0.54, "unenhanced_sommerfeld_coefficient_mJ_per_K2_per_mol_of_atoms": 1.26, "density_g_per_cm3": 6.04, "volume_Å3_per_atom": 24.7, "magnetic_order": "none", "formation_energy_with_spin_orbit_eV_per_atom": -1.258, "band_gap_with_spin_orbit_eV": 0.0, "states_at_fermi_level_with_spin_orbit_per_eV_per_atom": 0.54, "dimensions_of_bonding": 3, "is_polar": false, "nearest_neighbours_Å": {"Sc–As": 2.72, "Sc–Bi": 2.91, "Sc–Te": 2.92}, "neighbours": {"Sc1": "2 As at 2.75 Å, 1 Bi at 2.92 Å, 3 Te (1 at 2.93 and 2 at 3.08 Å) and 1 Sc at 3.68 Å", "Sc2": "1 As at 2.72 Å, 2 Bi at 2.91 Å and 3 Te (2 at 2.92 and 1 at 3.11 Å) [ScAsTe₃, with angles of 86, 89, 93 and 180°]", "Bi": "6 Sc (4 at 2.91 and 2 at 2.92 Å) [octahedron, angles 83 to 97°]", "As": "6 Sc (2 at 2.72 and 4 at 2.75 Å)", "Te1": "6 Sc (4 at 3.08 and 2 at 3.11 Å)", "Te2": "6 Sc (4 at 2.92 and 2 at 2.93 Å)"}, "lowest_mixture_of_other_formulas": [{"formula": "Sc2AsTe", "space_group": "P6_3/mmc", "share_of_atoms": 0.5, "formation_energy_eV_per_atom": -1.547, "structure_is_by_analogy": true}, {"formula": "Sc2BiTe", "space_group": "Pbcm", "share_of_atoms": 0.5, "formation_energy_eV_per_atom": -1.113, "structure_is_from": "OQMD"}], "energy_above_that_mixture_meV_per_atom": 61}, "structure": {"cell": {"a": 7.144, "b": 4.09, "c": 7.161, "beta": 109.22}, "sites": [["Sc", "2m", 0.2215, 0, 0.7225], ["Sc", "2n", 0.2324, 0.5, 0.2652], ["Bi", "1a", 0, 0, 0], ["As", "1f", 0, 0.5, 0.5], ["Te", "1e", 0.5, 0.5, 0], ["Te", "1g", 0.5, 0, 0.5]], "relaxed_in": "r²SCAN", "before_relaxation": {"source": "a calculated one from the Alexandria database", "space_group": "P2/m", "cell": {"a": 7.148, "b": 4.098, "c": 7.188, "beta": 109.23}, "sites": [["Sc", "2m", 0.2221, 0, 0.7219], ["Sc", "2n", 0.2336, 0.5, 0.2669], ["Bi", "1a", 0, 0, 0], ["As", "1f", 0, 0.5, 0.5], ["Te", "1e", 0.5, 0.5, 0], ["Te", "1g", 0.5, 0, 0.5]]}}, "notes_on_the_results": {"notes": ["Through its 2 As and 3 Te, Sc1 shares edges with 8 Sc, and corners with 9 Sc (Sc–As/Te–Sc 90 to 180°). Through its 1 As and 3 Te, Sc2 shares edges with 5 Sc, and corners with 10 Sc (Sc–As/Te–Sc 89 to 180°). That count leaves out Bi.", "The formation energy is relative to hcp Sc (ferromagnetic in r²SCAN, unlike the real metal; the moments lower that metal by about 40 meV per Sc atom), rhombohedral Bi, black As (not its usual form) and trigonal Te.", "No lower state came from starting with parallel or opposed spins."]}, "run_times": {"relaxation_and_ground_state": ["The learned potential PET-MAD, first guess at the structure, which DFT may not use (8 atoms): 12 s on 4 vCPUs (AMD EPYC).", "Our DFT code, r²SCAN single point, 9 runs (8 atoms): from 8 s (168 k-points, light settings) to 38 s (168 k-points, spin-polarised, light settings) on 4 vCPUs (AMD EPYC), summing to 2.8 min.", "Our DFT code, r²SCAN single point, 3 runs: from 10 s (16 atoms, 100 k-points, spin-polarised, light settings) to 11 s (16 atoms, 84 k-points, spin-polarised, light settings) on 16 vCPUs (AMD EPYC), summing to 32 s.", "Our DFT code, r²SCAN relaxation (8 atoms, 224 k-points, 4 steps): 14 s on 16 vCPUs (AMD EPYC).", "Our DFT code, r²SCAN single point with band energies (8 atoms, 240 k-points, bands at 324 k-points): 11 s on 16 vCPUs (AMD EPYC).", "Our DFT code, r²SCAN single point with density of states (8 atoms, 96 k-points, 768-point k-mesh for the density of states): 8 s on 16 vCPUs (AMD EPYC).", "Our DFT code, r²SCAN+SOC single point with density of states (8 atoms, 96 k-points, 768-point k-mesh for the density of states): 33 s on 16 vCPUs (AMD EPYC).", "Together these used 38 vCPU-minutes."]}}